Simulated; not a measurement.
{"formula": "Fr3Am(PO4)2", "space_group": "P-3m1", "property": "magnetic ordering temperature, exchange couplings and magnons", "method": {"name": "r²SCAN fit to collinear orders' energies, with a classical Monte Carlo", "program": "The DFT code and UppASD 6.0.2", "known_error": "Our tests had too few crystals with such spins to give its error."}, "notes": ["These values belong to the calculated collinear order, which may well not be the real one, and another order would have others.", "The couplings are from the energies of collinear orders, with the relaxed crystal held. 6 runs were made, in cells of up to 28 atoms. The k-meshes have 45 to 50 points.", "The Curie–Weiss temperature is much rougher than an ordering temperature, and can have the wrong sign where couplings compete.", "With the same couplings, quantum spins S would have mean-field and Curie–Weiss temperatures (S + 1)/S times as large as these classical ones.", "The remaining notes are on the crystal's structure and ground state.", "Nearly all the compounds of Am and Fr from which the hull is built are copies of like elements' compounds, so a missing competing phase is likelier than usual.", "A partly filled 5f shell has several states in r²SCAN, and a calculation can end in one that is up to 0.1 eV per atom above the lowest, with another gap and another ranking of the magnetic orders. In our tests against measurement, r²SCAN bound trivalent americium too weakly, by about 0.8 eV for each Am atom, and tetravalent by 0.4. So it can make americium divalent where it really isn't.", "The ground state's moments on americium are the spins alone, without the orbital moments that spin–orbit coupling brings. In trivalent americium, the usual kind, the orbital moment cancels the spin, so americium may really have no moment.", "r²SCAN puts the filled 5f levels of americium too high and the empty ones too low, so the real gap may be much wider than r²SCAN's, as it was by 1.5 to 2 eV in our tests of three dioxides.", "With spin–orbit coupling a gap in r²SCAN is usually too narrow, so it needn't be nearer the real one than the gap without.", "r²SCAN can choose the wrong magnetic order, or give one to a crystal that really has none."], "caution": "Some of these results are doubtful; see the notes after them.", "values": {"neel_temperature_K": null}, "structure": {"cell": {"a": 5.966, "c": 8.664}, "sites": [["Fr", "1a", 0, 0, 0], ["Fr", "2d", "1/3", "2/3", 0.2344], ["Am", "1b", 0, 0, 0.5], ["P", "2d", "1/3", "2/3", 0.708], ["O", "2d", "1/3", "2/3", 0.884], ["O", "6i", 0.1916, 0.8084, 0.6475]], "relaxed_in": "r²SCAN", "starting_structure": "a guess, made by putting other elements into another crystal's structure, with its cell estimated from like compounds, by learned potentials and a fit to DFT's volumes"}, "ground_state": {"method": "r²SCAN", "program": "dft", "energy_above_hull_meV_per_atom": 0, "magnetic_order": "antiferromagnetic", "kind_of_order_is_decided_in_this_method": false}, "notes_on_the_results": {"notes": ["Because of the f moments of Am, none of the figures below is given as a value.", "They are fitted to E = −Σ J e·e over pairs of unit vectors, so a positive J favours parallel spins. There are 2 couplings, out to 8.7 Å, which take in those of longer bonds. Of the couplings, 1 is too small to tell from none, and taken as none. The fit misses the energies by 0.00 meV per spin, where those energies span 0.37 meV per spin. The spins are Am 6.0 μB, by the orders' net moments. Spin–orbit coupling is left out, and the functional describes the f moments of Am badly, so what follows may be far from the truth.", "The chief couplings in meV, each with the first atom's number of such neighbours and how their spins lie: Am–Am −0.09 (6 at 5.97 Å, 67% opposed).", "All of one atom's couplings add up to: Am +0.18 meV. In such a sum each counts as positive where it favours this order. In the model, parallel spins lie 0.37 meV per spin above this order, with the structure held.", "Cooled in UppASD, the model ends in a spiral or canted state, 0.05 meV per spin below this order. That gain is 33.3% of the cooled state's energy. In that state the Am–Am pairs at 5.97 Å that are parallel in this order have a mean cosine of −0.50, and the Am–Am pairs at 5.97 Å that are opposed in this order have a mean cosine of −0.50.", "In a classical Monte Carlo (UppASD) the cooled state orders at 0.33 K, against 1.1 K in mean field. That state isn't the collinear order that was calculated. In one direction its order has next to no stiffness, since its layers or chains are hardly coupled or since couplings cancel, and a lone layer or chain of such spins never quite orders. So the Monte Carlo's figure is only an estimate: the temperature at which the order spreads across the finite sample that was simulated, or across one of its layers. Whether and where the real crystal orders would depend on its anisotropy and on quantum fluctuations, which are left out. The Curie–Weiss temperature is −2.2 K for these classical spins.", "The remaining notes are on the crystal's structure and ground state.", "The magnetic order is undecided, since the lowest states are too close to rank with confidence.", "The gap depends on the order: in r²SCAN and on the same k-points, another state, with a net moment of 6.0 μB per formula unit, has a gap that is 0.08 eV narrower.", "The ground state's band edges weren't searched for again with spin–orbit coupling, so its gap with that may be too wide."]}, "run_times": {"this_property": ["r²SCAN single point, 6 runs (28 atoms, spin-polarised): from 23 s (45 k-points) to 43 s (48 k-points) on 16 vCPUs, summing to 3.0 min.", "UppASD, classical Heisenberg Monte Carlo temperature scan with the model's ground state (2 spins and 6 couplings per cell, supercells of some thousands of spins): 38 s on 16 vCPUs (Intel Xeon).", "Together these used 58 vCPU-minutes."]}}